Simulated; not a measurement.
{"formula": "Co3V2O8", "space_group": "Cmc2_1", "property": "dielectric response", "method": {"name": "r²SCAN+U (U = 2.3 eV on Co and 1 eV on V) finite displacements for the vibrations and the Born charges, by forces and Berry phases, and HSE06 perturbation theory for the electronic permittivity, at 0 K, in its magnetic order", "program": "dft", "known_error": "In our tests of this method on magnetic insulators in which HSE06 gave a value, most of them with a U, the electronic permittivity was typically 5% from the measured one (12 crystals, whose mean errors reached 10%), and the static one typically 7% (15, many measured at room temperature, whose mean errors reached 21%)."}, "notes": ["Perturbation theory here doesn't take r²SCAN with spin, so the electronic permittivity is HSE06's, on the same structure.", "The indices and the reflectance, at normal incidence, hold well below the gap and above the vibrations, and the polarisability is by Clausius and Mossotti's relation. A single permittivity is a mean over directions, and the single index and the reflectance follow from the mean electronic permittivity. The principal indices are listed lowest first, and the birefringence is their spread.", "Tensors have x along a and y in the plane of a and b, and a Born tensor is that of the atom at its site's listed position, with a row for each direction of the field. An element's sites are numbered in the structure's order.", "The listed frequencies are harmonic, at Γ and transverse, with each degenerate set given once. Stability away from Γ wasn't calculated.", "The static permittivity is for a cell that keeps its shape, so it leaves out any part from a piezoelectric strain.", "The remaining notes are on the crystal's structure and ground state.", "The crystal's structure is within 0.1 Å of space group Cmce.", "In our tests on oxides, the gap in r²SCAN with a U missed measured ones by 0.5 eV on average, and was about as often too wide as too narrow.", "r²SCAN+U can choose the wrong magnetic order, or give one to a crystal that really has none.", "With a U, an order of the d orbitals can distort a crystal far more than it really does."], "structure": {"cell": {"a": 6.023, "b": 11.518, "c": 8.294}, "sites": [["Co", "4a", 0, 0.2482, 0], ["Co", "8b", 0.2496, 0.3834, 0.2484], ["V", "4a", 0, 0.1273, 0.3815], ["V", "4a", 0, 0.3725, 0.6189], ["O", "4a", 0, 0.0003, 0.7745], ["O", "4a", 0, 0.2484, 0.247], ["O", "4a", 0, 0.2502, 0.7521], ["O", "4a", 0, 0.4983, 0.7294], ["O", "8b", 0.23, 0.3687, 0.4995], ["O", "8b", 0.2305, 0.1333, 0.5004]], "relaxed_in": "r²SCAN+U (U = 2.3 eV on Co and 1 eV on V)", "starting_structure": "a measured one from the Crystallography Open Database"}, "values": {"static_permittivity": 10.3, "electronic_permittivity": 4.72, "ionic_permittivity": 5.58, "refractive_index": 2.17, "principal_refractive_indices": [2.147, 2.183, 2.185], "birefringence": 0.038, "reflectance_below_the_gap": 0.136, "electronic_polarisability_Å3_per_formula_unit": 19.0, "static_permittivity_tensor": [[9.41, 0, 0], [0, 11.1, 0], [0, 0, 10.3]], "electronic_permittivity_tensor": [[4.61, 0, 0], [0, 4.76, 0], [0, 0, 4.77]], "born_charges_e": [{"site": "Co1", "mean": 2.55, "tensor": [[3.18, 0, 0], [0, 1.94, -0.32], [0, -0.66, 2.52]]}, {"site": "Co2", "mean": 2.49, "tensor": [[2.08, 0.03, -0.61], [0.05, 2.84, -0.06], [0.05, -0.04, 2.54]]}, {"site": "V1", "mean": 4.1, "tensor": [[3.85, 0, 0], [0, 4.24, 0.15], [0, -0.12, 4.23]]}, {"site": "V2", "mean": 4.06, "tensor": [[3.84, 0, 0], [0, 4.17, 0.1], [0, -0.16, 4.17]]}, {"site": "O1", "mean": -1.98, "tensor": [[-1.19, 0, 0], [0, -3.3, 1.22], [0, 1.3, -1.44]]}, {"site": "O2", "mean": -2.16, "tensor": [[-1.18, 0, 0], [0, -2.85, 1.31], [0, 1.58, -2.44]]}, {"site": "O3", "mean": -2.17, "tensor": [[-1.21, 0, 0], [0, -2.92, 1.25], [0, 1.47, -2.39]]}, {"site": "O4", "mean": -1.92, "tensor": [[-1.18, 0, 0], [0, -3.17, -1.23], [0, -1.31, -1.41]]}, {"site": "O5", "mean": -1.87, "tensor": [[-2.58, 0.24, 1.3], [0.3, -0.95, 0.05], [1.22, -0.14, -2.08]]}, {"site": "O6", "mean": -1.86, "tensor": [[-2.56, -0.26, -1.29], [-0.32, -0.95, 0], [-1.24, -0.13, -2.08]]}], "infrared_active_frequencies_cm-1": [115, 124, 134, 148, 151, 171, 175, 176, 190, 193, 198, 199, 206, 217, 224, 238, 245, 251, 256, 263, 265, 270, 289, 292, 300, 305, 311, 315, 322, 324, 329, 335, 357, 360, 374, 393, 400, 407, 417, 438, 439, 449, 449, 449, 459, 654, 661, 672, 702, 774, 781, 783, 792, 813, 825, 827, 838, 839, 879], "permittivity_that_each_adds": [0.0, 0.0, 0.02, 0.01, 0.0, 0.0, 0.0, 0.04, 0.02, 0.01, 0.01, 0.0, 0.1, 0.17, 0.0, 0.79, 0.64, 0.06, 0.0, 0.01, 0.94, 0.01, 0.03, 0.02, 0.0, 0.1, 0.03, 0.01, 0.04, 0.0, 0.09, 0.0, 0.26, 0.0, 0.09, 0.0, 0.0, 0.02, 0.1, 0.03, 0.0, 0.0, 0.0, 0.0, 0.0, 0.11, 0.38, 0.57, 0.0, 0.0, 0.1, 0.48, 0.08, 0.01, 0.09, 0.07, 0.0, 0.0, 0.05], "other_optical_frequencies_cm-1": [129, 138, 146, 153, 169, 236, 253, 296, 308, 342, 353, 407, 408, 474, 762, 797], "highest_polar_longitudinal_frequency_cm-1": 924}, "ground_state": {"method": "r²SCAN+U", "program": "dft", "energy_above_hull_meV_per_atom": 0, "magnetic_order": "ferromagnetic"}, "notes_on_the_results": {"notes": ["Of the 5.58 that the ions add to the mean permittivity, 0.94 comes from the vibration at 265 cm⁻¹ (kinetic energy 56% Co and 37% O), 0.79 from that at 238 cm⁻¹ (60% Co and 30% O) and 0.64 from that at 245 cm⁻¹ (56% Co, 26% O and 19% V). The lowest vibration that adds 0.1 or more is at 206 cm⁻¹ (62% Co and 33% O), and adds 0.10. The polar vibrations' mean frequency, weighted by what each adds and taken over inverse squares, is 312 cm⁻¹. That leaves out those under 190 cm⁻¹, which together add only 0.08.", "The lowest optical vibration's kinetic energy is 57% Co, 23% V and 21% O, and the highest one's 73% O and 27% V.", "For comparison, the crystal was relaxed again and calculated wholly in PBEsol, with a U of 3.32 eV on Co and 2.4 eV on V. Its volume there is 1.4% smaller. That gives a mean electronic permittivity of 5.89 and a static one of 11.6, with the lowest vibration at 111 cm⁻¹. That relaxation, and any run in PBEsol with phonons or Berry phases, count in this record's times, but not in its values.", "The remaining notes are on the crystal's structure and ground state.", "The crystal's relaxation began in space group Cmce with 26 atoms in the primitive cell, and didn't keep that symmetry."]}, "run_times": {"this_property": ["r²SCAN+U finite-difference Γ-point phonons with their ground state (26 atoms, 72 k-points, spin-polarised): 81 min on 16 vCPUs (AMD EPYC).", "r²SCAN+U single point with Berry-phase polarisation, 47 runs (26 atoms, 100 k-points, spin-polarised): 2.5 to 14 min each on 16 vCPUs, summing to 3.4 h.", "HSE06 single point (26 atoms, 3×3×3 k-mesh, spin-polarised): 11 min on 16 vCPUs (AMD EPYC).", "HSE06 DFPT permittivity and Born charges with their ground state (26 atoms, 3×3×3 k-mesh, spin-polarised): 48 min on 32 vCPUs (AMD EPYC).", "PBEsol+U single point, 2 runs (26 atoms, 45 k-points, spin-polarised): 43 to 54 s each on 4 vCPUs (AMD EPYC).", "PBEsol+U search for the lowest filling of the orbitals (26 atoms, 12 k-points, spin-polarised, light settings): 7.8 min on 4 vCPUs (AMD EPYC).", "PBEsol+U relaxation, 2 runs (26 atoms, spin-polarised): 34 s (45 k-points, 7 steps) and 45 s (160 k-points, 2 steps) on 16 vCPUs (AMD EPYC).", "PBEsol+U single point with band energies, 2 runs (26 atoms, 160 k-points, spin-polarised): 31 s (bands at 14 k-points) and 59 s (bands at 46 k-points) on 16 vCPUs (AMD EPYC).", "PBEsol+U DFPT Γ-point phonons, permittivity and Born charges with their ground state (26 atoms, 72 k-points, 288-point k-mesh for the field's response in a reduced basis, spin-polarised): 1.9 h on 16 vCPUs (AMD EPYC).", "Together these used 136 vCPU-hours."]}}